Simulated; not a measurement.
{"formula": "Y(OH)2Br", "space_group": "P2_1/m", "property": "spin–orbit splittings at the band edges", "method": {"name": "r²SCAN with spin–orbit coupling", "program": "dft", "known_error": "In our tests on 11 semiconductors with no atom heavier than tellurium, r²SCAN's split-off energies were typically 5% under the measured ones (in Carrier and Wei, arXiv:cond-mat/0403409), while its gaps are usually too narrow, and its spin splittings have had only one test against measurement (Sakano et al., arXiv:1205.3005)."}, "notes": ["The bands, and so the gap, were made self-consistent with spin–orbit coupling, with no atom moved.", "The crystal has an inversion, which with time reversal keeps every level twofold, so no band's spins are split.", "The remaining notes are on the crystal's structure and ground state.", "The gap in r²SCAN+rVV10 is typically 20 to 30% too narrow, by our tests."], "structure": {"cell": {"a": 6.21, "b": 3.68, "c": 6.877, "beta": 107.24}, "sites": [["Y", "2e", 0.2132, 0.25, 0.3936], ["O", "2e", 0.0488, 0.25, 0.6553], ["O", "2e", 0.6052, 0.25, 0.4171], ["H", "2e", 0.1461, 0.25, 0.7946], ["H", "2e", 0.6202, 0.25, 0.2808], ["Br", "2e", 0.7261, 0.25, 0.9304]], "relaxed_in": "r²SCAN+rVV10", "starting_structure": "a calculated one, made by putting other elements into a structure from the Materials Project or the Crystallography Open Database and relaxing it with the learned potential PET-OMat"}, "values": {"r²SCAN_gap_without_the_coupling_eV": 4.36, "r²SCAN_gap_with_the_coupling_eV": 4.26, "valence_top_at": "Γ", "conduction_bottom_at": "Γ", "valence_spin_splitting_meV": 0, "valence_spin_splitting_coefficient_α_eV_Å": 0, "conduction_spin_splitting_meV": 0, "conduction_spin_splitting_coefficient_α_eV_Å": 0}, "ground_state": {"method": "r²SCAN+rVV10", "program": "dft", "energy_above_hull_meV_per_atom": 0, "magnetic_order": "none"}, "notes_on_the_results": {"notes": ["Without the coupling, neither edge is a threefold level that lies clear of the other bands, so no split-off energy is given."]}, "run_times": {"this_property": ["r²SCAN single point, 2 runs (12 atoms): 7 s (60 k-points) and 14 s (240 k-points) on 4 vCPUs (Intel Xeon).", "r²SCAN single point with band energies (12 atoms, 60 k-points, bands at 136 k-points): 4 s on 16 vCPUs (AMD EPYC).", "r²SCAN single point with band energies (12 atoms, 60 k-points, bands at 11 k-points): 3 s on 4 vCPUs (AMD EPYC).", "r²SCAN+SOC single point with band energies (12 atoms, 60 k-points, with a search for the band edges over many further k-points): 7 s on 16 vCPUs (Intel Xeon).", "Together these used 4.5 vCPU-minutes."]}}